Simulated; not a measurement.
{"title": "Dissociative adsorption, on bare wurtzite ZnO(10-10): MoO₂Cl₂ dissociates at its bond to Cl", "sort": "dissociative adsorption", "process": "Steps of this sort occur in chemical vapour and atomic layer deposition. These molecules and this surface are one of many combinations that were calculated for comparison, and need not be a working process.", "equation": "MoO₂Cl₂ → MoO₂Cl* + Cl*", "notation": "A star marks what is bound to the surface.", "surface": "bare wurtzite ZnO(10-10)", "molecules": ["MoO₂Cl₂, dichlorodioxomolybdenum"], "series": [{"series": "on several surfaces: MoO₂Cl₂ dissociates at its bond to Cl", "what_changes": "the surface", "here": "bare wurtzite ZnO(10-10)"}, {"series": "on bare wurtzite ZnO(10-10): MoO₂Cl₂ loses one Cl after another, the first as it arrives from the gas", "what_changes": "the number of ligands already lost", "here": 0}], "method": {"slab": "The slab was cut from the bulk crystal, with 4 bilayers, of which the lowest 2 are held. Its back is bare and relaxed. The cell has r²SCAN+rVV10's own lattice constants. For this record DFT relaxed all but the 64 held atoms of the slab's 128 (Zn₆₄O₆₄), in a periodic cell of 12.90 by 10.39 Å at 90° (1.34 nm²) that is 27.5 Å high.", "dft": "Plane-wave PAW DFT in our DFT code, with a cutoff of 540 eV (around which the plane waves fade out), the Γ point alone, Gaussian smearing of 0.01 eV and a dipole correction. Each gas is one molecule in a box, at the same cutoff. Structures were converged on r²SCAN+rVV10's own forces, to 0.03 eV/Å unless a doubt says otherwise, by our optimiser, in which a learned potential only chooses the next point. Each energy is then a single point with a search for lower electronic states, magnetic ones included. The values in HSE06-D3(BJ), rev-vdW-DF2, RPBE and ωB97M-V are such single points on r²SCAN+rVV10's structures, and not those methods' own minima or saddles. RPBE has no dispersion term, so can put a state that dispersion binds, as it does a large adsorbed molecule, far too high.", "search": "Paths were searched with the potential PET-MAD (PET-MAD-S 1.6, learned from r²SCAN without spin), with D3(BJ) added. From 8 choices of reacting atoms it relaxed 270 poses with the bonds half made, tried to climb from 39 of them to saddles, and drove the bonds from 20 other starts, and found 22 paths, repeats included. The choices were of these sorts: with the molecule's Mo brought to an O atom bonded to three Zn, and its Cl to a Zn atom bonded to three O, across the bond between those; with the molecule's Mo brought to an O atom bonded to three Zn, and its Cl to a Zn atom bonded to three O; with the molecule's Mo brought to an O atom bonded to four Zn, and its Cl to a Zn atom bonded to three O, across the bond between those. A second learned potential made 150 further searches for saddles and relaxed 200 poses of the adsorbed gas. 3 of the lowest paths were then tried in DFT. The record gives one that runs downhill from the gas if there is one, and otherwise the lowest, preferring those without side reactions. Each saddle has a negative curvature in DFT, and was followed down on both sides. A lower path, or another reaction altogether, may exist. Any barrier between the gas and the path's start wasn't searched for in DFT.", "zero_point_terms": "They are harmonic, from the vibrations of 11 atoms at and around the reacting bonds, with all the others held. Each is for r²SCAN+rVV10's own states, and needn't suit a method whose value is between others.", "warnings": "The optimiser's points go through the program's interface for dynamics, which can warn of a trajectory's energy whenever the search jumps to an unrelated structure. A real change of electronic state at a given structure shows against its single point, and is then listed as a doubt."}, "known_errors": ["This sort of step missed our check against measurements. Against 2 measured activation energies of water's and methanol's sticking on Si(001), with zero-point terms added, r²SCAN+rVV10 was off by 0.45 eV on average (123% of their mean size), and too low in each. On the same structures the error was 0.27 eV (74%) in HSE06-D3(BJ), 0.33 eV (92%) in rev-vdW-DF2, 0.15 eV (40%) in RPBE. An apparent activation energy of sticking is only a rough measure of the saddle's energy from the gas. No precursor was checked.", "In 97 random steps of this kind, searched with one potential, a second search with twice the tries found a path more than 0.1 eV lower, or one with no barrier, in 16, where barriers averaged 0.9 eV. Three slower ones hadn't ended, and neither search can find a mechanism that wasn't among its routes.", "On our structures, mostly of non-metals, VASP's single points repeated 133 of r²SCAN+rVV10's barriers to 0.008 eV on average (1% of their mean size), and 159 reaction energies to 0.012 eV (1%). A finer k-mesh moved such values by under 0.01 eV on average (under 1%), and by 0.17 eV at most.", "Energies are electronic ones, extrapolated to no smearing, with no zero-point, thermal or entropy terms and no spin–orbit coupling. They hold for this slab and coverage, and the slab's size wasn't varied for this case."], "doubts": ["Some of these results are doubtful; see the notes after them."], "reacting_bonds": {"site_and_mechanism": "with the molecule's Mo brought to an O atom bonded to three Zn, and its Cl to a Zn atom bonded to three O, across the bond between those", "bonds_to_form": ["Mo129–O128", "Cl132–Zn120"], "bonds_to_break": ["Mo129–Cl132"], "bonds_free_to_break_or_stay": ["O128–Zn120"]}, "outcome": "One saddle was found on the path.", "values": [{"quantity": "barrier"}, {"quantity": "saddle's energy from the gas"}, {"quantity": "reverse barrier"}, {"quantity": "adsorption energy"}, {"quantity": "reaction energy", "definition": "The energy of the path's end less that of the reactants apart. It's negative where the step releases energy. The product is the minimum in which this path ends, and may not be the lowest.", "eV": {"r²SCAN+rVV10": -3.12, "HSE06-D3(BJ)": -3.09, "rev-vdW-DF2": -2.64, "RPBE": -1.36, "ωB97M-V": -3.19}, "agreement": "The slab's 4 methods with dispersion agree on the sign, and span 0.55 eV, or 18% of r²SCAN+rVV10's value. RPBE, without dispersion, has the same sign as r²SCAN+rVV10.", "zero_point_term_to_add_eV": {"r²SCAN+rVV10": 0.03}}], "notes": ["A separate search over sites and conformers found no product of this equation alone that lies more than 0.05 eV below this path's."], "states": {"about": "All of these are r²SCAN+rVV10's, unless a key names another method. An atom's number is its place in the cell, and a bonded neighbour is any atom within about 1.3 times the sum of the covalent radii, which at a saddle can be a mere contact. Energies count from the surface before the step, with any arriving gas far away. An imaginary wavenumber is from DFT's curvature along a direction that the optimiser's model gave, so its size is a lower limit. A slab's gap and edges are those of the whole thin slab at its k-points, surface states and underside included, so they aren't the material's own. Where a molecule has no bound empty level, its LUMO is a state of its box. The dipole is the whole cell's, and is positive where its positive end is on top.", "in_order": [{"state": "the surface before the step", "is": "a minimum", "lengths_Å": {"O128–Zn120": 1.84}, "bonded_neighbours_Å": {"Zn120": "O128 1.84, O106 1.91, O112 1.91", "O128": "Zn120 1.84, Zn98 1.91, Zn104 1.91"}, "bader_charges_e": {"Zn120": 1.25, "O128": -1.24}, "gap_eV": {"r²SCAN+rVV10": 1.26, "HSE06-D3(BJ)": 2.55}, "band_edges_from_the_vacuum_eV": {"r²SCAN+rVV10": {"highest_filled": -5.89, "lowest_empty": -4.63}, "HSE06-D3(BJ)": {"highest_filled": -6.7, "lowest_empty": -4.15}}, "dipole_e_Å": -0.01}, {"state": "the arriving gas", "is": "a molecule of MoO₂Cl₂", "lengths_Å": {"Mo129–Cl132": 2.25}, "bonded_neighbours_Å": {"Mo129": "O130 1.68, O131 1.68, Cl133 2.25, Cl132 2.25", "Cl132": "Mo129 2.25"}, "bader_charges_e": {"Mo129": 2.46, "Cl132": -0.48}, "homo_lumo_gap_eV": {"r²SCAN+rVV10": 4.18, "HSE06-D3(BJ)": 5.28}}, {"state": "the path's start", "is": "a minimum", "energy_eV": -2.4, "lengths_Å": {"Mo129–O128": 3.82, "Cl132–Zn120": 3.56, "Mo129–Cl132": 2.51, "O128–Zn120": 1.85}, "bonded_neighbours_Å": {"Zn120": "O128 1.85, O112 1.91, O106 1.92", "O128": "Zn120 1.85, Zn104 1.90, Zn98 1.92", "Mo129": "O131 1.68, O130 1.68, O126 1.99, Cl133 2.42, Cl132 2.51", "Cl132": "Zn118 2.27, Mo129 2.51"}, "bader_charges_e": {"Zn120": 1.26, "O128": -1.25, "Mo129": 2.56, "Cl132": -0.57, "sum over the atoms from the gas": -0.09}, "gap_eV": {"r²SCAN+rVV10": 1.29, "HSE06-D3(BJ)": 2.58}, "dipole_e_Å": -0.49, "other_bonds_since_the_reactants": "Zn117–Cl133, Zn118–Cl132 and O126–Mo129 formed"}, {"state": "the saddle", "is": "a saddle", "energy_eV": -2.18, "lengths_Å": {"Mo129–O128": 2.71, "Cl132–Zn120": 2.43, "Mo129–Cl132": 2.52, "O128–Zn120": 1.91}, "angles_deg": {"Cl132–Mo129–O128": 72, "Zn120–O128–Mo129": 103, "Mo129–Cl132–Zn120": 95, "O128–Zn120–Cl132": 89}, "imaginary_wavenumber_per_cm": 49, "bonded_neighbours_Å": {"Zn120": "O128 1.91, O106 1.92, O112 1.95, Cl132 2.43", "O128": "Zn104 1.91, Zn120 1.91, Zn98 1.94", "Mo129": "O131 1.68, O130 1.69, O126 2.02, Cl133 2.50, Cl132 2.52", "Cl132": "Zn120 2.43, Zn118 2.69, Mo129 2.52"}, "bader_charges_e": {"Zn120": 1.28, "O128": -1.27, "Mo129": 2.55, "Cl132": -0.58, "sum over the atoms from the gas": -0.09}, "gap_eV": {"r²SCAN+rVV10": 1.29, "HSE06-D3(BJ)": 2.58}, "dipole_e_Å": -0.41, "other_bonds_since_the_reactants": "Zn117–Cl133, Zn118–Cl132 and O126–Mo129 formed"}, {"state": "the path's end", "is": "a minimum", "energy_eV": -3.12, "lengths_Å": {"Mo129–O128": 1.96, "Cl132–Zn120": 2.33, "Mo129–Cl132": 3.56, "O128–Zn120": 2.08}, "bonded_neighbours_Å": {"Zn120": "O106 1.93, O112 1.95, O128 2.08, Cl132 2.33", "O128": "Mo129 1.96, Zn120 2.08, Zn104 2.10, Zn98 2.12", "Mo129": "O131 1.66, O130 1.75, O128 1.96, O126 2.10, Cl133 2.46", "Cl132": "Zn120 2.33, Zn118 2.35"}, "bader_charges_e": {"Zn120": 1.28, "O128": -1.21, "Mo129": 2.63, "Cl132": -0.59, "sum over the atoms from the gas": -0.17}, "gap_eV": {"r²SCAN+rVV10": 1.29, "HSE06-D3(BJ)": 2.57}, "dipole_e_Å": -0.38, "other_bonds_since_the_reactants": "Zn117–Cl133, Zn118–Cl132, Zn119–O130 and O126–Mo129 formed"}]}, "structures": {"about": "Positions in Å of the reacting groups and the atoms that hold them, with the vacuum along +z. The slab is periodic in its plane, so two bonded atoms may be printed a cell apart. The minima and saddles are r²SCAN+rVV10's.", "the path's start": "Zn98 12.89 10.35 14.52; Zn104 9.70 10.37 14.44; O106 12.89 7.13 14.37; O112 9.69 7.16 14.29; Zn117 8.05 13.15 15.21; Zn118 8.08 7.63 15.22; Zn119 11.26 13.12 14.98; Zn120 11.28 7.92 15.03; O126 8.06 9.73 15.51; O128 11.25 9.75 15.33; Mo129 8.10 9.91 17.49; O130 9.48 10.18 18.42; O131 6.79 9.55 18.49; Cl132 8.67 7.46 17.41; Cl133 7.54 12.26 17.31", "the saddle": "Zn98 12.84 10.33 14.57; Zn104 9.72 10.41 14.21; O106 12.87 7.14 14.41; O112 9.70 7.13 14.20; Zn117 8.05 13.15 15.26; Zn118 8.17 7.75 15.13; Zn119 11.25 13.11 15.07; Zn120 11.24 7.84 15.17; O126 8.23 9.71 15.49; O128 11.14 9.74 15.29; Mo129 9.24 10.09 17.20; O130 10.50 11.17 17.52; O131 8.55 9.70 18.68; Cl132 9.91 7.66 17.19; Cl133 7.69 12.06 17.25", "the path's end": "Zn98 12.86 10.37 14.54; Zn104 9.62 10.34 14.00; O106 12.81 7.21 14.48; O112 9.67 7.20 14.15; Zn117 8.06 13.11 15.24; Zn118 8.23 7.75 15.35; Zn119 11.23 13.13 15.27; Zn120 11.14 7.65 15.35; O126 8.37 9.79 15.46; O128 11.05 9.72 15.42; Mo129 9.86 10.60 16.71; O130 10.89 12.00 16.88; O131 9.97 9.80 18.16; Cl132 9.68 7.06 17.07; Cl133 7.94 12.02 17.33"}, "notes_on_the_results": {"doubts": ["Off the path, the search met a minimum at -2.79 eV in r²SCAN+rVV10, in which bonds have already changed (Mo129–Cl132 parted). So there may be an easier way, and no value counts from it."]}, "run_times": ["search for the step's paths with the learned potential PET-MAD and D3(BJ) (133 atoms): 6,617 s on 16 vCPUs (AMD EPYC).", "first guesses at the step's saddles with the learned potential PET-MAD and D3(BJ) (133 atoms): 378 s on 16 vCPUs (AMD EPYC).", "searches for saddles and their ends with a learned potential, and not DFT, 3 runs (133 atoms): 23 to 114 s each on one shared H100.", "turning groups about their bonds, with no energies: 2 s on 4 vCPUs (AMD EPYC).", "relaxations with a learned potential, and not DFT, 2 runs (133 atoms): 30 to 33 s each on one shared H100.", "checks of the proposed structures with the learned potential PET-MAD and D3(BJ), 2 runs (133 atoms): 25 to 444 s each on 8 vCPUs (AMD EPYC).", "r²SCAN+rVV10 relaxation in our DFT code, with the learned potential PET-MAD choosing the steps, 8 runs (128 to 133 atoms): 35 to 87 s each on 16 vCPUs (AMD EPYC, Intel Xeon).", "r²SCAN+rVV10 single point in our DFT code, with a search for lower electronic states, 11 runs (128 to 133 atoms): 58 to 198 s each on 16 vCPUs (AMD EPYC).", "r²SCAN+rVV10 relaxation of a molecule in our DFT code, with the learned potential PET-MAD choosing the steps (5 atoms): 17 s on 8 vCPUs (AMD EPYC).", "r²SCAN+rVV10 single point of a molecule in our DFT code, with a search for lower electronic states (5 atoms): 25 s on 8 vCPUs (AMD EPYC).", "r²SCAN+rVV10 search for saddles and their ends in our DFT code, with the learned potential PET-MAD choosing the steps (133 atoms): 3,417 s on 16 vCPUs (AMD EPYC).", "search for the lowest product with the learned potential PET-MAD and D3(BJ) (133 atoms): 465 s on 16 vCPUs (AMD EPYC).", "rev-vdW-DF2 single point of a molecule in our DFT code, with a search for lower electronic states (5 atoms): 18 s on 8 vCPUs (AMD EPYC).", "RPBE single point of a molecule in our DFT code, with a search for lower electronic states (5 atoms): 9 s on 8 vCPUs (AMD EPYC).", "HSE06-D3(BJ) single point of a molecule in our DFT code, with a search for lower electronic states (5 atoms): 19 s on 8 vCPUs (AMD EPYC).", "ωB97M-V single point of a molecule in our DFT code, with a search for lower electronic states (5 atoms): 39 s on 8 vCPUs (AMD EPYC).", "rev-vdW-DF2 single point in our DFT code, with a search for lower electronic states, 2 runs (128 to 133 atoms): 68 to 83 s each on 16 vCPUs (AMD EPYC, Intel Xeon).", "RPBE single point in our DFT code, with a search for lower electronic states, 2 runs (128 to 133 atoms): 52 to 93 s each on 16 vCPUs (AMD EPYC, Intel Xeon).", "HSE06-D3(BJ) single point in our DFT code, with a search for lower electronic states, 2 runs (128 to 133 atoms): 14 to 21 s each on one H200.", "ωB97M-V single point in our DFT code, with a search for lower electronic states, 2 runs (128 to 133 atoms): 31 to 37 s each on one H200.", "rev-vdW-DF2 single points on 3 structures in our DFT code, with a search for lower electronic states (133 atoms): 252 s on 16 vCPUs (Intel Xeon).", "RPBE single points on 3 structures in our DFT code, with a search for lower electronic states (133 atoms): 175 s on 16 vCPUs (AMD EPYC).", "HSE06-D3(BJ) single points on 3 structures in our DFT code, with a search for lower electronic states (133 atoms): 57 s on one H200.", "ωB97M-V single points on 3 structures in our DFT code, with a search for lower electronic states (133 atoms): 94 s on one H200.", "r²SCAN+rVV10 force constants by finite differences in our DFT code, 5 runs (128 to 133 atoms): 434 to 849 s each on 16 vCPUs (AMD EPYC).", "r²SCAN+rVV10 force constants by finite differences in our DFT code (5 atoms): 70 s on 8 vCPUs (AMD EPYC)."]}